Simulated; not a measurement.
{"formula": "Mg2TaAlB8", "space_group": "P6/mmm", "property": "plasma frequency and Fermi velocity", "method": {"name": "r²SCAN", "program": "The DFT code and BoltzTraP2 26.3.1", "known_error": "In our tests on 28 metals, its plasma frequencies missed the measured ones by 13% in the median and were mostly too high, most of all in the magnets Fe and FeSn, at 1.7 and 2.6 times the measured."}, "notes": ["BoltzTraP2 interpolated the bands from 1056 irreducible k-points. The sums over the Fermi surface are at 300 K, without spin–orbit coupling. The plasma frequency is Drude's, unscreened. All electrons are taken to have one mean free path λ, which isn't calculated. Correlations that make electrons heavier are left out."], "values": {"plasma_frequency_eV": 5.08, "rms_fermi_velocity_1e5_m_per_s": 7.35, "resistivity_times_mean_free_path_1e-16_ohm_m2": 15.3, "lowest_plasma_frequency_eV": 3.12, "highest_plasma_frequency_eV": 5.81, "resistivity_times_mean_free_path_along_best_axis_1e-16_ohm_m2": 11.6, "resistivity_times_mean_free_path_along_worst_axis_1e-16_ohm_m2": 42.9}, "structure": {"cell": {"a": 3.034, "c": 13.741}, "sites": [["Mg", "2e", 0, 0, 0.2567], ["Ta", "1a", 0, 0, 0], ["Al", "1b", 0, 0, 0.5], ["B", "4h", "1/3", "2/3", 0.124], ["B", "4h", "1/3", "2/3", 0.3854]], "relaxed_in": "r²SCAN", "starting_structure": "a calculated one, made by putting other elements into a structure from the Materials Project or the Crystallography Open Database and relaxing it with the learned potential PET-OMat"}, "ground_state": {"method": "r²SCAN", "program": "dft", "energy_above_hull_meV_per_atom": 15, "magnetic_order": "none"}, "notes_on_the_results": {"notes": ["The plasma frequency is 5.81 eV in the ab plane and 3.12 along c, with a root mean square of 5.08. On their own k-mesh, these sums have 0.17 states per eV and atom at the Fermi level.", "The resistivity times λ is 11.6 × 10⁻¹⁶ Ω m² in the ab plane and 42.9 along c, with a harmonic mean of 15.3."]}, "run_times": {"this_property": ["r²SCAN single point with band energies (12 atoms, 507 k-points, bands at 81 k-points): 11 s on 4 vCPUs (AMD EPYC).", "r²SCAN single point with band energies, 6 runs (12 atoms, 507 k-points): from 7 s (bands at 156 k-points) to 14 s (bands at 1,056 k-points) on 16 vCPUs, summing to 57 s.", "BoltzTraP2, band interpolation and Boltzmann transport, 4 runs (12 atoms, 5 bands): from 13 s (81 irreducible k-points) to 31 s (1,056 irreducible k-points) on 4 vCPUs, summing to 71 s.", "Together these used 21 vCPU-minutes."]}}